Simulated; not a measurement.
{"formula": "Cu2ZnSiSe4", "space_group": "I-4", "property": "band gap", "method": {"name": "HSE06, without phonons or spin–orbit coupling, but for the values that name the coupling", "program": "dft", "known_error": "In our tests on 80 compounds of Cu or Ag, HSE06 missed the measured gap by 0.35 eV on average, and was usually too narrow."}, "structure": {"cell": {"a": 5.56, "c": 10.938}, "sites": [["Cu", "2a", 0, 0, 0], ["Cu", "2c", 0, 0.5, 0.25], ["Zn", "2b", 0, 0, 0.5], ["Si", "2d", 0, 0.5, 0.75], ["Se", "8g", 0.2368, 0.2553, 0.8709]], "relaxed_in": "r²SCAN", "starting_structure": "a calculated one from the Materials Project"}, "values": {"band_gap_eV": 1.93, "gap_type": "direct", "valence_top_at": "Γ", "conduction_bottom_at": "Γ", "least_direct_gap_eV": 1.93, "band_gap_with_spin_orbit_eV": 1.9}, "measured": ["Measured on Cu2ZnSiSe4 (wurtz-stannite, Pmn21): band gap 2.2 eV (300 K, indirect).", "Measured on Cu2ZnSiSe4 (wurtz-stannite, Pmn21): band gap 2.15 eV (indirect, E perpendicular to c, extrapolated to 0 K).", "Measured on Cu2ZnSiSe4 (orthorhombic, wurtzite-derived, Pmn21): band gap 2.2 eV.", "Measured on Cu2ZnSiSe4 (wurtz-stannite, Pmn21): smallest direct gap 2.35 eV (300 K)."], "ground_state": {"method": "r²SCAN", "program": "dft", "energy_above_hull_meV_per_atom": 0, "band_gap_eV": 1.12, "magnetic_order": "none"}, "notes_on_the_results": {"notes": ["The gap with spin–orbit coupling is HSE06's, less the 0.03 eV that the coupling takes from the gap in r²SCAN on this structure."]}, "run_times": {"this_property": ["HSE06 single point with band energies (8 atoms, 5×5×5 k-mesh, bands at 3 k-points): 42 s on 16 vCPUs (AMD EPYC).", "r²SCAN+SOC single point with band energies (8 atoms, 4×4×4 k-mesh, with a search for the band edges over many further k-points): 21 s on 16 vCPUs (AMD EPYC).", "Together these used 17 vCPU-minutes.", "Of these, the runs added for a study of the band edges with spin–orbit coupling (methods run: r²SCAN+SOC) used 5.6 vCPU-minutes.", "A calculation may also rest on runs that weren't added for it."]}}